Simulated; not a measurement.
{"formula": "Sc2Si9B36C", "space_group": "Cm", "property": "band gap under pressure", "method": {"name": "r²SCAN, from cells of slightly less and more volume with the shape and atoms relaxed, at 0 K", "program": "dft", "known_error": "In our tests of r²SCAN on nine mostly stiff crystals without moments, the gap's dE/d ln V was on average 1.0 eV from the measured one and its dE/dP 7 meV per GPa, though a soft crystal's error per GPa can be many times that."}, "notes": ["The remaining notes are on the crystal's structure and ground state.", "In an intermetallic compound, boride, carbide or silicide of a transition metal, the gap in r²SCAN can be too wide as well as too narrow."], "caution": "Some of these results are doubtful; see the notes after them.", "structure": {"cell": {"a": 12.399, "b": 10.061, "c": 7.943, "beta": 105.45}, "sites": [["Sc", "4b", 0.0019, 0.2509, -0.0027], ["Si", "2a", 0.0119, 0, 0.8411], ["Si", "2a", 0.1763, 0, 0.0739], ["Si", "2a", 0.3184, 0, 0.9287], ["Si", "2a", 0.4858, 0, 0.1551], ["Si", "2a", 0.7946, 0, 0.4569], ["Si", "4b", 0.2093, 0.1948, 0.2438], ["Si", "4b", 0.2911, 0.1936, 0.7571], ["B", "2a", 0.6235, 0, 0.0542], ["B", "2a", 0.7326, 0, 0.7739], ["B", "2a", 0.755, 0, 0.2043], ["B", "2a", 0.8715, 0, 0.9352], ["B", "4b", 0.0143, 0.157, 0.6777], ["B", "4b", 0.0385, 0.0865, 0.4805], ["B", "4b", 0.0528, 0.3248, 0.7011], ["B", "4b", 0.0925, 0.2211, 0.3774], ["B", "4b", 0.1029, 0.3708, 0.5168], ["B", "4b", 0.1326, 0.2069, 0.6082], ["B", "4b", 0.138, 0.4097, 0.8716], ["B", "4b", 0.2133, 0.3548, 0.0799], ["B", "4b", 0.2834, 0.3563, 0.9104], ["B", "4b", 0.3584, 0.4094, 0.1245], ["B", "4b", 0.3694, 0.1999, 0.3924], ["B", "4b", 0.4013, 0.3545, 0.4944], ["B", "4b", 0.4098, 0.214, 0.6261], ["B", "4b", 0.4469, 0.3213, 0.3013], ["B", "4b", 0.4616, 0.0837, 0.5226], ["B", "4b", 0.4893, 0.1516, 0.3264], ["C", "2a", 0.6826, 0, 0.5656]], "relaxed_in": "r²SCAN", "starting_structure": "a guess, made by putting other elements into another crystal's structure, and relaxing or resizing it with learned potentials"}, "values": {"gap_slope_with_pressure_meV_per_GPa": -3.0, "gap_slope_with_log_volume_eV": 0.52, "least_direct_gap_slope_with_log_volume_eV": null, "hydrostatic_bulk_modulus_GPa": 173}, "ground_state": {"method": "r²SCAN", "program": "dft", "energy_above_hull_meV_per_atom": 0, "band_gap_eV": 0.82, "magnetic_order": "none"}, "notes_on_the_results": {"notes": ["With 2% less and more volume (steps of 0.02 in ln V), and the shape and atoms relaxed, the pressure changes by +3.60 and −3.33 GPa, which is a bulk modulus of 173 GPa. Each 1% of volume changes a by 0.35%, b by 0.32% and c by 0.34%, and the angles too.", "The r²SCAN gap changes by −10 meV when squeezed and by +10 meV when stretched, so dE/d ln V is 0.52 eV and dE/dP is −3.0 meV per GPa.", "The least direct gap changes by 0 meV when squeezed and by −11 meV when stretched. Those make no single slope. The squeezed side alone gives a dE/d ln V of 0.02 eV and the stretched side −0.57, and neither counts as a result.", "A slope of under 1 eV in the volume is within the method's error, so even its sign is unsure."]}, "run_times": {"this_property": ["r²SCAN relaxation in a fixed cell, 7 runs (48 atoms, 90 k-points): from 38 s (3 steps) to 72 s (5 steps) on 16 vCPUs (AMD EPYC), summing to 6.6 min.", "r²SCAN single point with band energies, 3 runs (48 atoms, 50 k-points, bands at 30 k-points): 25 to 28 s each on 16 vCPUs (AMD EPYC), summing to 80 s.", "Together these used 2.1 vCPU-hours."]}}